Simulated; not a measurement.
{"formula": "Sc3NiZn2", "space_group": "P4/mmm", "property": "optical response and colour of a metal", "method": {"name": "r²SCAN", "program": "dft", "known_error": "In our tests on 21 metals, its reflectance near 633 nm missed the measured one by 4 percentage points in the median, but by 19 to 28 in copper, TiN and AuAl₂, and in an earlier test by 38 in VN."}, "notes": ["The spectrum is that of independent particles, without local fields or spin–orbit coupling. The free electrons' damping isn't calculated, but taken as 0.1 eV. The transitions between bands are smeared by 0.1 eV, and their lifetimes, which would smooth peaks and dips, are left out.", "A reflectance is a flat surface's at normal incidence, and the colour is that of its mirror reflection in daylight. They and ε are means over polarisations. The film is free-standing and has that mean ε, and the sunlight is AM1.5G. The sphere is far smaller than the wavelength, and a value for a range is a mean over photon energy.", "The lowest plasmon is taken as the first energy at which ε₁ rises through zero with an ε₂ under 2, or under 5 if that zero is sharp. The strongest peak of energy loss can lie far higher. Over 8 eV ε₁ often grazes zero, so the plasmon can be many eV wide, and another zero could have counted. Its energy hasn't been tested against measurement."], "values": {"unscreened_plasma_energy_of_free_electrons_eV": 4.8, "least_unscreened_plasma_energy_over_polarisations_eV": 4.48, "polarisation_of_plasmon_and_onset": "none, as they are those of the mean ε", "lowest_plasmon_eV": 13.33, "interband_onset_eV": null, "reflectance_percent": {"450 nm": 42, "550 nm": 42, "633 nm": 41, "650 nm": 40}, "permittivity_at_633_nm": {"ε1": 2.6, "ε2": 11}, "interband_ε2": {"0.5 eV": 37, "0.75 eV": 23, "1 eV": 18, "1.25 eV": 10, "1.5 eV": 8.8, "2 eV": 11, "3 eV": 11, "5 eV": 8.0}, "colour_CIELAB": {"L*": 71, "a*": -1, "b*": 0, "C*": 1}, "sunlight_absorbed_by_an_opaque_piece_percent": 46, "daylight_through_a_10_nm_film_percent": 36, "width_of_hyperbolic_range_eV": 0.0, "absorption_of_a_small_sphere_in_water_um2_per_um3": {"400 to 700 nm": 18, "700 to 1350 nm": 11}, "mean_interband_ε2_from_800_to_2500_nm": 17}, "structure": {"cell": {"a": 3.25, "c": 9.926}, "sites": [["Sc", "1a", 0, 0, 0], ["Sc", "2g", 0, 0, 0.3474], ["Ni", "1d", 0.5, 0.5, 0.5], ["Zn", "2h", 0.5, 0.5, 0.1718]], "relaxed_in": "r²SCAN", "starting_structure": "a calculated one from the Alexandria database"}, "ground_state": {"method": "r²SCAN", "program": "dft", "energy_above_hull_meV_per_atom": 3, "magnetic_order": "none"}, "notes_on_the_results": {"notes": ["The free electrons' plasma energy is 4.80 eV (5.0 across c and 4.5 along c). The mean ε₁ first rises through zero at 1.69 eV, but with an ε₂ of 10 that is too damped to count as a plasmon. The lowest zero that is sharp, or has little loss, is the plasmon at 13.33 eV.", "Up to 8 eV, the mean ε₂ of the transitions between bands has a local peak of 12 at 2.2 eV. It is already over 1 at 0.3 eV, the lowest energy that is looked at, so no onset is given. A clear window, in which it stays under 1 just above the plasmon, is looked for only where the plasmon lies under 5 eV.", "At 633 nm, depending on the polarisation, it reflects 39% across c and 43% along c, a contrast of 4 points.", "Between 0.5 and 5 eV, a small sphere of it in water absorbs with its most prominent peak at 1.53 eV, where its cross-section for each volume is 17 μm² per μm³ and ε is −2.9 + 9.2i for the polarisation that absorbs most. By 5 eV that cross-section has risen further, to 63. The sphere's plasmon needs ε₁ near −3.5 and a small ε₂.", "From 4.03 eV to 4.09 eV, ε₁ is negative for one polarisation and positive for another. But to count as hyperbolic it has to be larger in size than ε₂ in both, and no such range is 0.05 eV wide. Within that stretch it comes nearest at 4.06 eV, where ε is −0.20 + 11i across c and 0.24 + 11i along c."]}, "run_times": {"this_property": ["r²SCAN single point with independent-particle optics (6 atoms, 588 k-points, 147-point k-mesh for the optics, 92 bands, k·p interpolation between the k-points): 38 s on 4 vCPUs (AMD EPYC)."]}}